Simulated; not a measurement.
{"subject": "A step of wet etching: the Si–N bond of Si(SiH₃)₃–NHSiH₃, attacked in water by HF, with 3 further water molecules", "context": "The cluster is a free molecule that stands for one site of silicon-rich nitride, with no lattice to hold it. The etchant is met in dilute HF. Clusters and etchants are crossed systematically, so this needn't be a workable etch, and one step's rate isn't a film's etch rate.", "cluster_smiles": "[SiH3][Si:1]([SiH3])([SiH3])[NH:2][SiH3]", "etchant_smiles": "[FH:3]", "numbered_atoms": "1 is the centre, 2 leaves it, and 3 or an atom like it attacks. Protons on N, O, S and halogens are free to move, so the names are of the starting forms.", "total_charge": 0, "method": {"search": "A learned potential (OrbMol-v2), with a correction for the solvent that we fitted to DFT, searched at random for the complexes, intermediates and saddles, with protons passing directly or by way of the other molecules. It kept only paths on which the named etchant breaks the named bond, though a water may bind the centre too, and which leave the cluster's other bonds whole. So an attack by another of the molecules, on another bond or on a capping group may be faster. Most of that search ran on a quicker network that we taught to copy the potential, which then refined the lowest. All structures are closed shells, so no path by way of radicals, or of the solid's own electrons and holes, was searched.", "structures_and_vibrations": "B3LYP-D4 in PySCF, in a C-PCM continuum of water with SMD's radii (but at least 2 Å for metals), then converged the lowest candidates, followed each saddle downhill to both its ends by relaxations in short steps, and gave the vibrations, by differences of its forces. Its basis is def2-SVP on H to F, and def2-TZVP on heavier atoms without the main groups' f functions, with diffuse functions on N, chalcogens and halogens. Every structure, vibration and energy here is from DFT or beyond. ", "energies": "Final energies are single points by PySCF, in the def2-TZVPD basis with density fitting, in SMD's continuum of water at 25 °C, with SMD18's radii for Br and I and at least 2 Å for each metal. Elements past Kr have def2's scalar-relativistic core potentials, and there is no other relativity, no spin–orbit coupling and no counterpoise correction. The second continuum is C-PCM, with 1.2 times the van der Waals radii (1.32 Å for H, and at least 2.4 Å for metals) and no surface tensions. The values in a vacuum are on the same structures. There most ions with two or more negative charges don't bind their last electrons, which only the basis holds in. CCSD(T) is a composite estimate of its basis limit in a vacuum, with ωB97M-V's solvation energy added: Hartree–Fock in quadruple zeta, MP2's correlation extrapolated from triple and quadruple zeta (both by PySCF), and Psi4's DLPNO-CCSD(T) less its local MP2 in triple zeta, with its normal cut-offs, but for a tight one on pairs and looser ones on triples. The bases are jun-cc-pV(n+d)Z for H, B to F and Al to Cl, cc-pwCVnZ for the d block, and aug-cc-pwCVnZ less its highest diffuse shell for the heavier p block, with core potentials from Cu on. The d block's outer cores and the heavier p block's d shells are correlated, and other cores are frozen. On 14 small reactions of ours, the local approximation was 0.014 eV (0.6% of their mean size) from canonical CCSD(T) on average, and at most 0.04 eV (3%), and bound every complex a little too weakly.", "charges_and_bond_orders": "Charges, Wiberg's bond orders (both in intrinsic atomic orbitals) and frontier levels are ωB97M-V's in SMD. Atoms are numbered by their lines in that point's own structure, and angles are in degrees.", "free_energies": "A free energy adds to each method's energy the zero-point and thermal terms of a rigid rotor and harmonic oscillator, with Grimme's free-rotor entropy for soft modes, at 1 mol/L. Each state is the lowest arrangement that was found for it, with no symmetry number or entropy of conformers, so values are for one bond. Changes of conformer and of hydrogen bonds, the moves of protons away from an intermediate's centre or within the reactants' and products' complexes, and a metal's uptake of water are all taken to be fast.", "barriers_and_rates": "The barrier is the largest rise in free energy along the path, from the separate reactants, their complex, or any intermediate that is reached before that rise's top. B3LYP-D4, with estimated thermal terms, judges which minima off the path are so reached. But where such a minimum seemed deep enough to raise the barrier, and its way in lay within about 30 kJ/mol of that top, ωB97M-V at 25 °C settles it for all methods. Every method's barrier is along the path that is lowest by ωB97M-V, which needn't be its own lowest. Rates are Eyring's, with no tunnelling or recrossing. The continuum is that of pure water at 25 °C at every temperature, which is a rough stand-in for a hot or concentrated bath, and its own entropy is counted in the energy. Bringing molecules together costs a gas's entropy here, so a barrier from the separate reactants probably grows too fast with temperature, by roughly 15 kJ/mol in 100 K, and these rates give no reliable activation energy."}, "known_errors": "These calculations missed their check against measurements, in every method. On 31 measured rates of molecules in water, ωB97M-V's barriers are 13 kJ/mol (17%) off on average, which is over a hundredfold in rate. It orders 49 of 53 clearly different pairs of molecules' rates rightly, but its differences are about as far off as the measured ones are large. Against 19 etch rates of Si, Ge and their compounds, each taken as one site's barrier, it's 27 kJ/mol (30%) off, and orders only 16 of 21 clear pairs rightly, so it doesn't predict selectivities. Its 22 activation energies are 30 kJ/mol (51%) too low on average. No molecule tested an oxidation, fluoride's attack on Si, or any bond of Si or Ge but Si–O, and nothing tested HfO₂, ZrO₂, a low-k film or any III–V compound but AlN. For Si–N bonds, ωB97M-V's barriers are 38 kJ/mol (40%) too low on average against six etch rates of silicon nitride, and they wrongly make it faster than silica in dilute HF. In our own tests, three new searches in place of the one, with an earlier and less thorough way of following them up, moved 102 barriers by 4 kJ/mol (6%) on average, 13 of them by over 10, and by at most 26. Converging and vibrating the structures again in a triple-zeta basis on every atom moved 21 smaller cases' barriers by 1.2 kJ/mol (1.4%) on average, and by at most 4. The forces leave out the grid's response. Adding it, on a finer grid, moved 34 structures' free energies by 0.3 kJ/mol on average (0.4% of a typical barrier), and by at most 3.", "separate_reactants": {"about": "The zero of every level is the cluster alone at 1 mol/L, and the etchant together with its waters at 1 mol/L, each in the continuum.", "cluster": {"centre": "Si3", "centre's_charge": 0.42, "centre's_neighbours": [{"atoms": "Si3–N2", "group": "NH(Si), which leaves", "length_ang": 1.745, "bond_order": 0.82, "charge": -1.16, "hydrogen_bonds_accepted": 0}, {"atoms": "Si3–Si4", "group": "SiH₃", "length_ang": 2.355, "bond_order": 0.95, "charge": 0.36, "angle_from_the_leaving_atom": 111}, {"atoms": "Si3–Si5", "group": "SiH₃", "length_ang": 2.349, "bond_order": 0.98, "charge": 0.38, "angle_from_the_leaving_atom": 111}, {"atoms": "Si3–Si6", "group": "SiH₃", "length_ang": 2.351, "bond_order": 0.96, "charge": 0.38, "angle_from_the_leaving_atom": 110}], "highest_filled_eV": -8.79, "lowest_empty_eV": 0.885}, "etchant_with_its_waters": {"molecules": "HF + 3 H₂O", "highest_filled_eV": -11.694}}, "mechanism": "associative: the centre takes a new group, and the bond breaks afterwards", "lowest_path_found": [{"point": "the reactants' complex", "molecules": "Si₅H₁₃N + HF + 3 H₂O", "free_energy_at_25_C_kJ_per_mol": {"ωB97M-V": 28.8, "PBE0-D3(BJ)": 23.4, "r²SCAN-D4": 25.0, "LC-ωPBE-D3(BJ)": 25.9, "ωB97M-V in C-PCM": 33.9}, "energy_without_thermal_terms_by_ωB97M-V_kJ_per_mol": -26.2, "centre": "Si2", "centre's_charge": 0.38, "centre's_neighbours": [{"atoms": "Si2–N5", "group": "NH(Si), which leaves", "length_ang": 1.768, "bond_order": 0.8, "charge": -1.13, "hydrogen_bonds_accepted": 1}, {"atoms": "Si2–Si1", "group": "SiH₃", "length_ang": 2.351, "bond_order": 0.97, "charge": 0.39, "angle_from_the_leaving_atom": 110}, {"atoms": "Si2–Si3", "group": "SiH₃", "length_ang": 2.354, "bond_order": 0.96, "charge": 0.38, "angle_from_the_leaving_atom": 112}, {"atoms": "Si2–Si4", "group": "SiH₃", "length_ang": 2.35, "bond_order": 0.98, "charge": 0.38, "angle_from_the_leaving_atom": 110}]}, {"point": "saddle 1", "what": "Between the two ends of its descents, Si2–F7 forms.", "unstable_mode_per_cm": "109i", "that_mode_mostly_changes": ["Si2–F7"], "free_energy_at_25_C_kJ_per_mol": {"ωB97M-V": 56.9, "PBE0-D3(BJ)": 62.8, "r²SCAN-D4": 60.7, "LC-ωPBE-D3(BJ)": 58.4, "ωB97M-V in C-PCM": 61.5}, "energy_without_thermal_terms_by_ωB97M-V_kJ_per_mol": -7.5, "centre": "Si2", "centre's_charge": 0.46, "centre's_neighbours": [{"atoms": "Si2–N5", "group": "NH₂(Si), which leaves", "length_ang": 1.873, "bond_order": 0.64, "charge": -0.92, "hydrogen_bonds_accepted": 0}, {"atoms": "Si2–Si1", "group": "SiH₃", "length_ang": 2.393, "bond_order": 0.91, "charge": 0.27, "angle_from_the_leaving_atom": 100}, {"atoms": "Si2–Si3", "group": "SiH₃", "length_ang": 2.34, "bond_order": 0.97, "charge": 0.42, "angle_from_the_leaving_atom": 114}, {"atoms": "Si2–Si4", "group": "SiH₃", "length_ang": 2.342, "bond_order": 0.96, "charge": 0.42, "angle_from_the_leaving_atom": 114}, {"atoms": "Si2–F7", "group": "F", "length_ang": 2.181, "bond_order": 0.16, "charge": -0.71, "hydrogen_bonds_accepted": 1, "angle_from_the_leaving_atom": 79}]}, {"point": "intermediate 1", "what": "an adduct", "molecules": "Si₅H₁₄NF + 3 H₂O", "free_energy_at_25_C_kJ_per_mol": {"ωB97M-V": 1.5, "PBE0-D3(BJ)": 15.5, "r²SCAN-D4": 11.9, "LC-ωPBE-D3(BJ)": 6.3, "ωB97M-V in C-PCM": 6.3}, "energy_without_thermal_terms_by_ωB97M-V_kJ_per_mol": -62.9, "centre": "Si2", "centre's_charge": 0.48, "centre's_neighbours": [{"atoms": "Si2–N5", "group": "NH₂(Si), which leaves", "length_ang": 2.232, "bond_order": 0.33, "charge": -0.96, "hydrogen_bonds_accepted": 0}, {"atoms": "Si2–Si1", "group": "SiH₃", "length_ang": 2.356, "bond_order": 0.96, "charge": 0.38, "angle_from_the_leaving_atom": 88}, {"atoms": "Si2–Si3", "group": "SiH₃", "length_ang": 2.355, "bond_order": 0.96, "charge": 0.39, "angle_from_the_leaving_atom": 87}, {"atoms": "Si2–Si4", "group": "SiH₃", "length_ang": 2.35, "bond_order": 0.97, "charge": 0.39, "angle_from_the_leaving_atom": 91}, {"atoms": "Si2–F7", "group": "F", "length_ang": 1.793, "bond_order": 0.4, "charge": -0.64, "hydrogen_bonds_accepted": 1, "angle_from_the_leaving_atom": 176}]}, {"point": "held point 1", "what": "No lower saddle was found for this part, in which Si2–N5 breaks. In its place this is the structure relaxed with Si2–N5 held apart, from which DFT falls to the bonded side when it's let go.", "force_left_on_that_bond_eV_per_ang": 0.04, "free_energy_at_25_C_kJ_per_mol": {"ωB97M-V": 3.2, "PBE0-D3(BJ)": 16.7, "r²SCAN-D4": 15.5, "LC-ωPBE-D3(BJ)": 7.6, "ωB97M-V in C-PCM": 18.5}, "energy_without_thermal_terms_by_ωB97M-V_kJ_per_mol": -22.5, "centre": "Si2", "centre's_charge": 0.5, "centre's_neighbours": [{"atoms": "Si2–N5", "group": "NH₂(Si), which leaves", "length_ang": 4.019, "bond_order": 0, "charge": -1.05, "hydrogen_bonds_accepted": 0}, {"atoms": "Si2–Si1", "group": "SiH₃", "length_ang": 2.356, "bond_order": 0.97, "charge": 0.39, "angle_from_the_leaving_atom": 76}, {"atoms": "Si2–Si3", "group": "SiH₃", "length_ang": 2.355, "bond_order": 0.97, "charge": 0.4, "angle_from_the_leaving_atom": 79}, {"atoms": "Si2–Si4", "group": "SiH₃", "length_ang": 2.355, "bond_order": 0.97, "charge": 0.38, "angle_from_the_leaving_atom": 74}, {"atoms": "Si2–F7", "group": "F", "length_ang": 1.681, "bond_order": 0.56, "charge": -0.57, "hydrogen_bonds_accepted": 2, "angle_from_the_leaving_atom": 176}], "other_imaginary_modes_counted_as_real_per_cm": ["7i"]}, {"point": "the products' complex", "molecules": "Si₄H₉F + SiH₅N + 3 H₂O", "free_energy_at_25_C_kJ_per_mol": {"ωB97M-V": -9.1, "PBE0-D3(BJ)": 2.1, "r²SCAN-D4": -4.4, "LC-ωPBE-D3(BJ)": -0.7, "ωB97M-V in C-PCM": -6.1}, "energy_without_thermal_terms_by_ωB97M-V_kJ_per_mol": -64.0, "centre": "Si2", "centre's_charge": 0.54, "centre's_neighbours": [{"atoms": "Si2–N5", "group": "NH₂(Si), which leaves", "length_ang": 4.602, "bond_order": 0, "charge": -1.0, "hydrogen_bonds_accepted": 1}, {"atoms": "Si2–Si1", "group": "SiH₃", "length_ang": 2.352, "bond_order": 0.97, "charge": 0.39}, {"atoms": "Si2–Si3", "group": "SiH₃", "length_ang": 2.353, "bond_order": 0.97, "charge": 0.39}, {"atoms": "Si2–Si4", "group": "SiH₃", "length_ang": 2.356, "bond_order": 0.97, "charge": 0.38}, {"atoms": "Si2–F7", "group": "F", "length_ang": 1.674, "bond_order": 0.55, "charge": -0.62, "hydrogen_bonds_accepted": 0}]}], "barrier": {"at_25_C_kJ_per_mol": {"ωB97M-V": 56.9, "PBE0-D3(BJ)": 62.8, "r²SCAN-D4": 60.7, "LC-ωPBE-D3(BJ)": 58.4, "ωB97M-V in C-PCM": 61.5}, "range_over_the_methods_kJ_per_mol": 5.9, "that_range_as_percent_of_ωB97M-V's_barrier": 10, "by_ωB97M-V_it_runs": "from the separate reactants to saddle 1", "its_parts_by_ωB97M-V_kJ_per_mol": {"energy_in_a_vacuum": 1.0, "the_continuum": -8.5, "zero_point_energy": 11.6, "thermal_enthalpy": 0.1, "minus_T_times_entropy": 52.6}, "the_same_rise_by_the_structures'_B3LYP-D4_kJ_per_mol": 65.1}, "rates": [{"celsius": 25, "barrier_by_ωB97M-V_kJ_per_mol": 56.9, "log10_of_the_rate_per_second_with_1_mol_per_L_of_etchant": {"ωB97M-V": 2.8, "PBE0-D3(BJ)": 1.8, "r²SCAN-D4": 2.2, "LC-ωPBE-D3(BJ)": 2.6, "ωB97M-V in C-PCM": 2.0}, "log10_of_the_dilute_rate_constant_from_the_separate_reactants_by_ωB97M-V_L_per_mol_s": 2.8}, {"celsius": 80, "barrier_by_ωB97M-V_kJ_per_mol": 66.9, "log10_of_the_rate_per_second_with_1_mol_per_L_of_etchant": {"ωB97M-V": 3.0, "PBE0-D3(BJ)": 2.1, "r²SCAN-D4": 2.4, "LC-ωPBE-D3(BJ)": 2.7, "ωB97M-V in C-PCM": 2.3}}], "net_reaction": {"about": "That bond's reaction with the neutral reagent, between separate molecules in the continuum with no explicit water, each at 1 mol/L but for water, which is pure. Against eight measured equilibria, ωB97M-V's net reactions are 28 kJ/mol (109%) too favourable for the four in which HF replaces a borate's OH, and 6 (47%) off on average for the rest. Against the NBS tables (Wagman et al., J. Phys. Chem. Ref. Data 11, Suppl. 2, 1982), ωB97M-V in SMD hydrates a lone HF 14 kJ/mol (43%) too weakly, and a water 4 kJ/mol (16%) too strongly, which by itself makes the side with HF too high.", "smiles": "F + [SiH3]N[Si]([SiH3])([SiH3])[SiH3] >> F[Si]([SiH3])([SiH3])[SiH3] + N[SiH3]", "free_energy_at_25_C_kJ_per_mol": {"ωB97M-V": -58.1, "PBE0-D3(BJ)": -50.4, "r²SCAN-D4": -61.4, "LC-ωPBE-D3(BJ)": -49.5, "CCSD(T)": -54.3, "ωB97M-V in C-PCM": -60.0}, "energy_without_thermal_terms_by_ωB97M-V_kJ_per_mol": -49.9}, "other_saddles_or_held_points": {"about": "These are the structures' own B3LYP-D4 energies, with no thermal terms, above the reactants' complex. None is on the paths above.", "list": [{"between": ["an adduct", "a side reaction's product"], "is_a_saddle": true, "energy_kJ_per_mol": 27.2, "changing_bonds_ang": ["Si–N 2.29", "Si–O 1.90", "F–H 1.21", "O–H 1.14"]}, {"between": ["intermediate 1", "a side reaction's product"], "is_a_saddle": true, "energy_kJ_per_mol": 37.9, "changing_bonds_ang": ["Si–N 1.92", "Si–F 3.04", "Si–O 3.31"]}, {"between": ["the reactants' complex", "the products' complex"], "is_a_saddle": true, "energy_kJ_per_mol": 44.6, "changing_bonds_ang": ["Si–Si 2.41", "Si–N 2.00", "Si–F 1.78"]}, {"between": ["intermediate 1", "an adduct"], "is_a_saddle": true, "energy_kJ_per_mol": 45.0, "changing_bonds_ang": ["N–H 1.40", "O–H 1.14"]}, {"between": ["the reactants' complex", "a side reaction's product"], "is_a_saddle": false, "energy_kJ_per_mol": 55.1, "changing_bonds_ang": ["Si–O 3.77"]}]}, "starts_in_the_search": 9829, "series": ["Si–NHSiH₃, with NH₂ or SiH₃ on the centre, in which what changes is the number of SiH₃ groups on the centre", "Si(SiH₃)₃–NHSiH₃ with each etchant"], "structures_ang": {"the separate cluster": ["Si -0.941 2.638 -0.330", "N -0.769 1.188 0.594", "Si 0.033 -0.312 0.204", "Si 2.087 -0.511 1.338", "Si 0.481 -0.467 -2.097", "Si -1.334 -2.131 0.796", "H -2.279 3.240 -0.095", "H 0.078 3.673 -0.004", "H -0.792 2.283 -1.761", "H -1.075 1.261 1.568", "H 3.019 0.579 0.936", "H 1.884 -0.416 2.810", "H 2.740 -1.815 1.044", "H 1.115 -1.794 -2.326", "H -0.758 -0.390 -2.915", "H 1.423 0.585 -2.562", "H -0.614 -3.415 0.575", "H -1.713 -2.051 2.234", "H -2.585 -2.147 -0.010"], "the reactants' complex": ["Si 1.671 -0.762 1.169", "Si -0.065 0.821 1.267", "Si 0.312 2.221 3.121", "Si -2.088 -0.325 1.601", "N -0.140 1.740 -0.242", "Si -1.509 2.701 -0.751", "F 2.346 -0.841 -2.724", "O 0.086 -0.122 -2.406", "O -0.928 -2.558 -1.870", "O 1.661 -3.476 -2.194", "H 1.950 -1.241 2.549", "H 1.310 -1.930 0.327", "H 2.907 -0.141 0.622", "H 1.629 2.906 3.008", "H -0.745 3.264 3.217", "H 0.302 1.424 4.377", "H -1.895 -1.234 2.762", "H -3.217 0.593 1.905", "H -2.444 -1.142 0.410", "H 0.758 2.180 -0.474", "H -2.701 1.822 -0.712", "H -1.760 3.872 0.129", "H -1.260 3.179 -2.131", "H -1.218 -2.652 -0.950", "H -0.006 0.490 -1.633", "H -0.393 -0.962 -2.161", "H -0.042 -2.996 -1.911", "H 1.374 -0.490 -2.574", "H 2.066 -3.751 -1.358", "H 2.038 -2.587 -2.372"], "saddle 1": ["Si -2.775 -1.176 -0.083", "Si -0.402 -1.051 -0.362", "Si 0.292 -3.278 -0.174", "Si -0.234 0.063 -2.416", "N 0.031 0.003 1.125", "Si -0.612 -0.455 2.759", "F 1.759 -0.858 -0.586", "O 1.586 3.537 -0.294", "O -0.789 2.576 0.584", "O 3.140 1.336 -0.653", "H -3.257 -1.936 1.107", "H -3.290 -1.899 -1.284", "H -3.459 0.150 -0.050", "H 0.995 -3.707 -1.410", "H -0.853 -4.207 0.040", "H 1.214 -3.426 0.983", "H 0.508 -0.773 -3.395", "H 0.476 1.355 -2.247", "H -1.574 0.356 -2.999", "H 1.060 0.047 1.132", "H -0.522 -1.924 2.869", "H 0.234 0.231 3.755", "H -2.009 0.016 2.795", "H 2.628 0.480 -0.618", "H 1.560 3.980 -1.156", "H -1.440 2.594 -0.134", "H -0.286 0.995 0.914", "H 0.036 2.980 0.203", "H 2.158 2.737 -0.432", "H 3.825 1.253 0.027"], "intermediate 1": ["Si -0.321 -0.616 -1.930", "Si -0.703 0.690 -0.008", "Si -0.459 0.101 2.260", "Si -1.286 2.938 -0.367", "N 1.469 1.206 -0.004", "Si 2.201 1.963 -1.440", "F -2.418 0.167 0.003", "O 2.156 -1.579 0.640", "O -2.584 -2.548 0.554", "O 0.077 -3.402 0.573", "H -0.941 -1.959 -1.810", "H 1.120 -0.791 -2.253", "H -0.962 0.062 -3.091", "H 0.804 0.621 2.850", "H -0.515 -1.362 2.500", "H -1.593 0.715 3.006", "H -2.054 3.082 -1.634", "H -2.160 3.411 0.742", "H -0.109 3.846 -0.438", "H 1.871 0.275 0.204", "H 2.697 3.303 -1.059", "H 1.160 2.093 -2.485", "H 3.306 1.114 -1.937", "H 1.640 1.776 0.830", "H -0.852 -3.070 0.565", "H 2.523 -1.644 1.534", "H -2.976 -2.653 1.434", "H 0.155 -3.934 -0.233", "H 1.399 -2.214 0.631", "H -2.645 -1.589 0.366"], "held point 1": ["Si 1.289 2.278 -0.209", "Si 0.939 0.055 0.486", "Si 1.701 -1.554 -1.055", "Si -1.187 -0.440 1.371", "N -1.650 0.573 -2.544", "Si -2.398 1.884 -1.726", "F 1.953 -0.111 1.815", "O -2.210 -2.509 -2.125", "O 1.381 1.876 3.921", "O 2.801 -2.736 2.774", "H 0.798 2.477 -1.593", "H 2.753 2.537 -0.169", "H 0.606 3.227 0.706", "H 1.703 -2.890 -0.403", "H 0.806 -1.583 -2.238", "H 3.084 -1.226 -1.489", "H -1.057 -1.671 2.195", "H -1.661 0.671 2.234", "H -2.170 -0.687 0.289", "H -1.858 -0.400 -2.307", "H -1.852 2.028 -0.349", "H -3.877 1.770 -1.572", "H -2.094 3.120 -2.487", "H -1.466 0.664 -3.542", "H -2.317 -2.608 -1.167", "H -1.310 -2.827 -2.296", "H 1.714 1.163 3.352", "H 0.478 2.028 3.603", "H 2.545 -1.833 2.520", "H 2.553 -3.274 2.006"], "the products' complex": ["Si 1.810 0.452 2.372", "Si -0.160 -0.835 2.371", "Si 0.110 -3.055 1.641", "Si -2.028 0.242 1.421", "N 0.457 1.857 -1.310", "Si 1.875 2.299 -2.218", "F -0.568 -0.976 3.988", "O -1.277 -1.618 -2.079", "O -2.122 0.943 -2.741", "O 0.552 -0.657 -0.254", "H 1.611 1.732 1.645", "H 2.208 0.772 3.771", "H 2.929 -0.285 1.731", "H -0.940 -3.418 0.653", "H 0.002 -3.990 2.795", "H 1.440 -3.254 1.007", "H -1.654 1.527 0.779", "H -3.013 0.534 2.499", "H -2.691 -0.619 0.409", "H 0.246 2.448 -0.503", "H 2.066 1.278 -3.276", "H 3.031 2.295 -1.290", "H 1.802 3.637 -2.867", "H -2.817 1.188 -2.111", "H -1.955 -2.116 -1.600", "H -0.409 1.725 -1.848", "H -1.887 0.014 -2.503", "H 1.421 -1.035 -0.457", "H 0.576 0.279 -0.633", "H -0.616 -1.365 -1.390"]}, "run_times": ["search by a learned potential (OrbMol-v2) plus a model of solvation (30 atoms): 768 s on 32 vCPUs (AMD EPYC).", "convergence of saddles, with the descents to their ends, by B3LYP-D4 in C-PCM water, in PySCF, 8 runs (30 atoms): 479 to 2,833 s each on 16 vCPUs (AMD EPYC, Intel Xeon).", "relaxation of the lowest candidates by B3LYP-D4 in C-PCM water, in PySCF, 3 runs (30 atoms): 481 to 506 s each on 16 vCPUs (AMD EPYC, Intel Xeon).", "vibrations by B3LYP-D4 in C-PCM water, in PySCF, 5 runs (30 atoms): 682 to 810 s each on 32 vCPUs (AMD EPYC, Intel Xeon).", "def2-TZVPD single points in PySCF, in four functionals in SMD water, and in ωB97M-V also in C-PCM and a vacuum, 12 runs (2 to 30 atoms): 11 to 1,270 s each on 4 vCPUs (AMD EPYC).", "search by a learned potential (OrbMol-v2) plus a model of solvation, 3 runs (11 to 19 atoms): 19 to 238 s each on 16 vCPUs (AMD EPYC).", "relaxation of the lowest candidates by B3LYP-D4 in C-PCM water, in PySCF (19 atoms): 248 s on 8 vCPUs (AMD EPYC).", "vibrations by B3LYP-D4 in C-PCM water, in PySCF, 2 runs (14 to 19 atoms): 146 to 286 s each on 16 vCPUs (AMD EPYC, Intel Xeon).", "relaxation of the lowest candidates by B3LYP-D4 in C-PCM water, in PySCF, 4 runs (2 to 14 atoms): 12 to 117 s each on 4 vCPUs (AMD EPYC).", "vibrations by B3LYP-D4 in C-PCM water, in PySCF, 3 runs (2 to 11 atoms): 7 to 113 s each on 4 vCPUs (AMD EPYC).", "search by a learned potential (OrbMol-v2) plus a model of solvation, 2 runs (2 to 7 atoms): 11 to 22 s each on 4 vCPUs (AMD EPYC)."]}